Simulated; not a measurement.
{"formula": "Cs7Au5H2", "space_group": "Immm", "property": "Mössbauer parameters", "of": {"nucleus": "197Au"}, "method": {"name": "r²SCAN", "program": "dft", "known_error": "Those of linear gold(I) were 11 to 38% too small, and those of square-planar gold(III) up to 1.9 mm/s off, most of all where the measured one is near zero."}, "notes": ["Spin–orbit coupling is left out, which can move the gradients at and beside Au. In our tests it moved some heavy elements' by next to nothing, and Bi's in Bi₂Se₃ by over half.", "The line was fitted to shifts from −1.47 to +2.45 mm/s, so one outside that range may be further off."], "caution": "Some of these results are doubtful; see the notes after them.", "structure": {"cell": {"a": 6.265, "b": 9.31, "c": 18.146}, "sites": [["Cs", "2a", 0, 0, 0], ["Cs", "4h", 0, 0.2093, 0.5], ["Cs", "8l", 0, 0.2792, 0.1846], ["Au", "2d", 0.5, 0, 0.5], ["Au", "4i", 0, 0, 0.3294], ["Au", "4j", 0.5, 0, 0.1344], ["H", "4g", 0, 0.3236, 0]], "relaxed_in": "r²SCAN", "starting_structure": "a calculated one, made by putting other elements into a structure from the Materials Project or the Crystallography Open Database and relaxing it with the learned potential PET-OMat"}, "values": {"sites": {"Au1": {"isomer_shift_mm_per_s": null, "quadrupole_splitting_mm_per_s": -8.56, "Vzz_1e21_V_per_m2": -80.4, "asymmetry": 0.16, "Vzz_axis": "along b (towards a neighbouring H)"}, "Au2": {"isomer_shift_mm_per_s": null, "quadrupole_splitting_mm_per_s": 0.43, "Vzz_1e21_V_per_m2": 4.04, "asymmetry": 0.29, "Vzz_axis": "along b"}, "Au3": {"isomer_shift_mm_per_s": null, "quadrupole_splitting_mm_per_s": -0.73, "Vzz_1e21_V_per_m2": -6.84, "asymmetry": 0.1, "Vzz_axis": "along a"}}}, "ground_state": {"method": "r²SCAN", "program": "dft", "energy_above_hull_meV_per_atom": 54, "magnetic_order": "none"}, "notes_on_the_results": {"notes": ["The parameters are for atoms at rest. Velocities are for the γ ray of 77.3 keV. The splitting has the sign of eQVzz, for the ground level's tabulated quadrupole moment Q of +547 mb (Stone, IAEA, INDC(NDS)-0833, 2021). A site's number counts its element's sites in the structure's order.", "At Au1 the isomer shift comes out as +5.12 mm/s.", "At Au2 the isomer shift comes out as +7.95 mm/s.", "At Au2, a coarser mesh of k-points changes the quadrupole splitting by 0.03 mm/s.", "At Au3 the isomer shift comes out as +7.21 mm/s.", "By Löwdin's projections in the DFT code, Au1's d orbitals hold 9.63 electrons, and dxy + dx²−y² − (dxz + dyz)/2 − dz² is +0.24, with z along the axis of Vzz; Au2's d orbitals hold 9.81 electrons, and dxy + dx²−y² − (dxz + dyz)/2 − dz² is 0.00, with z along the axis of Vzz; Au3's d orbitals hold 9.83 electrons, and dxy + dx²−y² − (dxz + dyz)/2 − dz² is 0.00, with z along the axis of Vzz. These counts move charge from anions to cations, so they compare only between sites with like neighbours, and to about 0.03 electron. A positive imbalance makes Vzz more positive, but uneven p orbitals, which aren't counted, often outweigh it.", "The isomer shift is against a source in Pt, from the density at the nucleus by a straight line that is fitted to the measured shifts of 12 sites. It misses those by nearly a fifth of their range, so the shift isn't given as a value."]}, "run_times": {"this_property": ["r²SCAN single point with electric field gradients (14 atoms, 360 k-points): 41 s on 4 vCPUs (Intel Xeon).", "r²SCAN single point with electric field gradients on a coarser k-mesh as a check (14 atoms, 192 k-points): 55 s on 4 vCPUs (Intel Xeon).", "r²SCAN single point (14 atoms, 192 k-points): 36 s on 16 vCPUs (Intel Xeon).", "Together these used 16 vCPU-minutes."]}}